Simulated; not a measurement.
{"formula": "Tl2SnTeS5", "space_group": "Cmc2_1", "property": "electric field gradients and quadrupole couplings", "method": {"name": "r²SCAN+rVV10", "program": "dft", "known_error": "In our tests on 74 crystals, 83 quadrupole couplings of various elements lay typically 10% from the measured ones, and within 25% four times in five, though small ones can be far off."}, "notes": ["The gradients are for atoms at rest. Vzz is the tensor's principal value of largest size. A coupling is the size of eQVzz/h, for the isotope's tabulated quadrupole moment Q (Stone, IAEA, INDC(NDS)-0833, 2021). A site's number counts its element's sites in the structure's order.", "Spin–orbit coupling is left out, which can move the gradients at and beside Tl, Sn and Te. In our tests it moved some heavy elements' by next to nothing, and Bi's in Bi₂Se₃ by over half.", "We haven't compared a gradient at Tl1 and Tl2 with measurement, so the known error doesn't cover it.", "The remaining notes are on the crystal's structure and ground state.", "The ground state's two gaps alone don't show whether spin–orbit coupling has inverted the bands."], "caution": "The crystal's structure or ground state is in some doubt; see the notes after the results.", "structure": {"cell": {"a": 3.893, "b": 18.37, "c": 13.35}, "sites": [["Tl", "4a", 0, 0.111, 0], ["Tl", "4a", 0, 0.1369, 0.3697], ["Sn", "4a", 0, 0.4437, 0.2573], ["Te", "4a", 0, 0.2211, 0.6547], ["S", "4a", 0, 0.0376, 0.6457], ["S", "4a", 0, 0.2862, 0.0269], ["S", "4a", 0, 0.3173, 0.3095], ["S", "4a", 0, 0.3458, 0.6835], ["S", "4a", 0, 0.487, 0.904]], "relaxed_in": "r²SCAN+rVV10", "starting_structure": "a calculated one from the Alexandria database"}, "values": {"sites": {"Tl1": {"Vzz_1e21_V_per_m2": -8.76, "asymmetry": 0.3}, "Tl2": {"Vzz_1e21_V_per_m2": 7.44, "asymmetry": 0.22}, "Sn": {"Vzz_1e21_V_per_m2": -10.6, "asymmetry": 0.33}, "Te": {"Vzz_1e21_V_per_m2": -22.8, "asymmetry": 0.19}, "S1": {"Vzz_1e21_V_per_m2": -14.3, "asymmetry": 0.65, "Vzz_axis": "at 88° to its shortest bond (to Sn)", "isotope": "33S", "quadrupole_coupling_size_MHz": 24.0, "highest_NQR_line_MHz": 12.8}, "S2": {"Vzz_1e21_V_per_m2": -16.3, "asymmetry": 0.41, "Vzz_axis": "at 87° to its shortest bond (to Te)", "isotope": "33S", "quadrupole_coupling_size_MHz": 27.4, "highest_NQR_line_MHz": 14.1}, "S3": {"Vzz_1e21_V_per_m2": 8.87, "asymmetry": 0.51, "Vzz_axis": "towards a neighbouring Sn", "isotope": "33S", "quadrupole_coupling_size_MHz": 14.9, "highest_NQR_line_MHz": 7.76}, "S4": {"Vzz_1e21_V_per_m2": 18.6, "asymmetry": 0.21, "Vzz_axis": "towards a neighbouring Te", "isotope": "33S", "quadrupole_coupling_size_MHz": 31.1, "highest_NQR_line_MHz": 15.7}, "S5": {"Vzz_1e21_V_per_m2": 14.8, "asymmetry": 0.22, "Vzz_axis": "towards a neighbouring Sn", "isotope": "33S", "quadrupole_coupling_size_MHz": 24.9, "highest_NQR_line_MHz": 12.6}}}, "ground_state": {"method": "r²SCAN+rVV10", "program": "dft", "energy_above_hull_meV_per_atom": 41, "magnetic_order": "none"}, "notes_on_the_results": {"notes": ["By Löwdin's projections, S2's p orbital along the axis of Vzz holds 1.79 electrons, and the two across it 1.37 each on average; S4's p orbital along the axis of Vzz holds 1.18 electrons, and the two across it 1.67 each on average; S5's p orbital along the axis of Vzz holds 1.29 electrons, and the two across it 1.65 each on average. These counts move charge from anions to cations, so they compare only between sites with like neighbours, and to about 0.03 electron. In our tests such counts followed large changes of a gradient, but not always those of about 10%.", "The remaining notes are on the crystal's structure and ground state.", "In r²SCAN+rVV10, a gap as narrow as this crystal's is often half the real one, or less."]}, "run_times": {"this_property": ["r²SCAN+rVV10 single point with electric field gradients (18 atoms, 80 k-points): 31 s on 16 vCPUs (Intel Xeon).", "r²SCAN+rVV10 single point (18 atoms, 80 k-points): 34 s on 16 vCPUs (Intel Xeon).", "Together these used 17 vCPU-minutes."]}}